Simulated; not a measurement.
{"material": "amorphous Y₂Hf₂O₇", "nominal_atomic_percent": {"Hf": 18.18, "O": 63.64, "Y": 18.18}, "how_its_cells_were_made": "The learned potential PET-MAD-S 1.6 cooled 6 melts of about 99 atoms (starting temperature 4300 to 4500 K) at 98 to 860 K/ps, with its pressure corrected to DFT's, to 45% of their starting temperature, and then to 300 K in a few ps. VASP, in r²SCAN+rVV10 without spin, then relaxed each glass's atoms and volume at 0 K. Springs kept the hot anions from pairing. So fast a quench leaves more disorder than a real glass has, and the composition may really crystallise or unmix.", "cell": "Number 1 of 6. One cell's values scatter about the glass's.", "atoms_in_the_cell": {"Hf": 18, "O": 63, "Y": 18}, "structure": {"method": "A learned potential's quench, last relaxed in r²SCAN+rVV10 by our DFT code.", "cubic_cell_side_angstrom": 11.064, "positions_angstrom": {"Hf": [[2.42, 9.45, 1.66], [7.28, 5.0, 10.97], [10.29, 3.11, 0.32], [0.18, 7.75, 7.65], [8.99, 9.45, 9.17], [6.02, 10.42, 2.26], [10.92, 2.21, 3.68], [0.53, 10.17, 4.65], [7.96, 8.11, 1.74], [5.73, 8.78, 5.16], [8.73, 7.82, 5.48], [7.55, 2.77, 2.42], [10.12, 5.6, 2.57], [3.9, 1.62, 8.41], [2.85, 5.99, 7.83], [5.14, 9.65, 10.32], [6.16, 7.47, 8.29], [0.49, 5.01, 5.58]], "O": [[4.91, 7.67, 9.81], [0.94, 9.05, 6.24], [8.57, 3.65, 10.06], [7.49, 6.17, 9.26], [8.84, 9.22, 0.07], [6.32, 8.28, 3.25], [8.57, 6.79, 3.54], [4.86, 6.05, 7.53], [3.36, 4.13, 0.9], [6.45, 3.21, 0.74], [5.89, 2.11, 8.74], [6.18, 8.92, 0.86], [3.29, 3.64, 8.16], [1.34, 3.13, 4.83], [7.52, 9.52, 5.99], [4.58, 10.79, 8.76], [0.89, 5.81, 3.56], [6.78, 7.02, 5.65], [10.51, 3.57, 6.73], [10.04, 4.22, 4.19], [3.95, 10.63, 2.39], [7.03, 3.96, 3.95], [3.74, 8.81, 4.99], [2.3, 7.89, 8.01], [5.92, 10.64, 4.37], [5.46, 4.85, 10.19], [0.81, 5.62, 7.62], [10.33, 6.63, 5.95], [10.46, 6.87, 9.37], [8.92, 1.91, 3.63], [6.13, 1.39, 2.65], [4.48, 1.0, 6.54], [11.05, 1.19, 10.97], [0.17, 5.14, 0.81], [6.88, 9.23, 9.04], [3.21, 9.86, 10.88], [0.16, 0.34, 2.94], [2.07, 0.63, 8.04], [5.18, 8.91, 7.12], [8.78, 1.69, 0.98], [2.45, 5.77, 5.73], [8.81, 4.32, 1.56], [6.79, 6.33, 1.34], [5.86, 0.33, 0.26], [0.71, 9.57, 0.65], [7.57, 1.37, 6.11], [4.15, 5.82, 3.1], [3.57, 2.4, 3.02], [0.09, 3.55, 9.64], [8.1, 10.11, 2.47], [9.15, 8.24, 7.5], [9.86, 7.3, 1.46], [9.74, 9.29, 4.57], [7.83, 4.42, 7.24], [10.53, 0.87, 5.42], [1.48, 8.98, 3.38], [2.65, 7.52, 1.44], [0.51, 2.99, 2.01], [11.04, 9.53, 8.94], [3.11, 1.75, 10.34], [8.4, 0.25, 8.87], [2.11, 0.26, 5.29], [2.56, 5.93, 9.92]], "Y": [[9.72, 4.87, 8.47], [4.21, 6.21, 0.43], [8.34, 11.05, 4.63], [4.48, 2.1, 1.07], [3.03, 9.76, 6.94], [8.46, 3.26, 5.62], [5.92, 4.25, 8.14], [1.41, 10.96, 10.01], [6.49, 0.01, 7.41], [9.98, 10.82, 1.25], [4.05, 0.84, 4.38], [2.16, 3.82, 10.17], [2.64, 7.19, 4.02], [7.43, 1.62, 10.28], [0.91, 1.84, 6.64], [6.32, 5.97, 3.62], [0.54, 7.17, 0.05], [2.47, 4.17, 2.86]]}}, "density": {"method": "The volume that VASP's r²SCAN+rVV10 gave after the learned potential's quench.", "known_error": "It was 4% from the measured density (root mean square) in 45 oxide glasses and dense films.", "g_per_cm3": 7.14}, "thermal_conductivity": {"method": "Calculated by the harmonic theory of Allen and Feldman, in r²SCAN+rVV10 without spin, by our plane-wave PAW DFT code. That relaxed the cell's atoms again at its volume, to 0.003 eV/Å, and found its force constants by perturbation theory, at 500 eV and Γ. They were interpolated to 4×4×4 wavevectors, with the long-ranged forces of the Born charges. A mode's diffusivity sums its couplings to the others by the heat flux, and we gave that sum's delta function a Gaussian's standard deviation of 1.1 meV, which is four spacings of the lower half of the modes. The modes have Bose–Einstein statistics, and the structure is frozen at every temperature. Anharmonicity, the long free paths of sound waves, any electrons' heat and a film's interfaces are left out.", "known_error": "It usually reads low, and it failed its check on films. For about 55 bulk oxide glasses at room temperature, it gave a median 0.8 of the measured value, and 0.65 to 1.1 for eight in ten. About a quarter of those were measured as diffusivities, which we multiplied by our own heat capacities. For 19 oxide and nitride films the median was 0.8 too, but that range was 0.5 to 1.6, and it predicted the changes between one laboratory's films no better than assuming none. In–Zn and In–Ga–Zn oxides read 0.45 to 0.75, and no oxide of Hf or Zr could be checked. Other temperatures are nearly unchecked, and the cold values can be much lower still, as Si₃N₄'s was at 100 K.", "at_300_k_w_per_m_k": 0.817, "along_x_y_and_z_at_300_k_w_per_m_k": [0.785, 0.838, 0.828], "by_temperature_w_per_m_k": {"100 K": 0.421, "150 K": 0.575, "200 K": 0.686, "250 K": 0.763, "300 K": 0.817, "400 K": 0.883, "500 K": 0.918, "600 K": 0.939}}, "dielectric_response": {"method": "Perturbation theory in r²SCAN+rVV10 by our DFT code, on a shifted 2×2×2 mesh, with the ions' part from the harmonic modes at Γ. One soft mode can dominate that part in a cell.", "known_error": "These weren't themselves checked against measurements. In 356 oxide cells both constants were a median 2% above those of a method in VASP, whose static constant erred by about 25% against measured oxides. That one was 1.6 to 1.8 times too high for five of nine films with much La or Zr, and only 0.4 to 0.6 of the four highest measured constants, those of Nb₂O₅, SrTa₂O₆, LaLuO₃ and a bismuth borate.", "electronic_dielectric_constant": 4.04, "static_dielectric_constant": 18.2, "mean_born_charges_e": {"Hf": 4.82, "O": -2.46, "Y": 3.8}}, "notes_on_the_results": {"remarks": ["1 of the 6 melts showed Bragg peaks at first, and ended amorphous only when cooled again, faster."]}, "run_times": ["r²SCAN+rVV10 relaxation, perturbation theory with a field and Allen–Feldman sums in our DFT code (99 atoms): 682 s on 16 vCPUs (AMD EPYC)."]}